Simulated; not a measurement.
{"formula": "Ru4Rh2Pt3", "space_group": "C2/m", "property": "Mössbauer parameters", "of": {"nucleus": "99Ru"}, "method": {"name": "r²SCAN", "program": "dft", "known_error": "In our tests its isomer shifts missed 11 measured ones by 0.06 mm/s on average, of a range of 1.9."}, "notes": ["The parameters are for atoms at rest. Velocities are for the γ ray of 89.4 keV. The coupling is eQVzz, for the excited level's tabulated quadrupole moment Q of +231 mb (Stone, IAEA, INDC(NDS)-0833, 2021). A site's number counts its element's sites in the structure's order.", "The isomer shift is against Ru metal, from the density at the nucleus by a straight line that is fitted to the measured shifts of 11 sites. Four of those are complex ions, which we calculated in salts of our own choice. We haven't compared this nucleus's calculated couplings with measured ones.", "Spin–orbit coupling is left out, which can move the gradients at and beside Pt. In our tests it moved some heavy elements' by next to nothing, and Bi's in Bi₂Se₃ by over half."], "structure": {"cell": {"a": 11.575, "b": 3.816, "c": 6.074, "beta": 108.5}, "sites": [["Ru", "4i", 0.1177, 0, 0.6752], ["Ru", "4i", 0.3252, 0, 0.0022], ["Rh", "4i", 0.2253, 0, 0.3317], ["Pt", "2a", 0, 0, 0], ["Pt", "4i", 0.4454, 0, 0.6667]], "relaxed_in": "r²SCAN", "starting_structure": "a calculated one from the Alexandria database"}, "values": {"sites": {"Ru1": {"isomer_shift_mm_per_s": -0.16, "quadrupole_coupling_mm_per_s": -0.06, "Vzz_1e21_V_per_m2": -0.84, "asymmetry": 0.79, "Vzz_axis": "along its bonds to Pt and Rh"}, "Ru2": {"isomer_shift_mm_per_s": -0.07, "quadrupole_coupling_mm_per_s": -0.08, "Vzz_1e21_V_per_m2": -1.08, "asymmetry": 0.22, "Vzz_axis": "at 52° to its shortest bond (to Ru)"}}, "mean_isomer_shift_mm_per_s": -0.12}, "ground_state": {"method": "r²SCAN", "program": "dft", "energy_above_hull_meV_per_atom": 24, "magnetic_order": "none"}, "notes_on_the_results": {"notes": ["By Löwdin's projections, Ru1's d orbitals hold 7.20 electrons, and dxy + dx²−y² − (dxz + dyz)/2 − dz² is −0.04, with z along the axis of Vzz; Ru2's d orbitals hold 7.15 electrons, and dxy + dx²−y² − (dxz + dyz)/2 − dz² is −0.02, with z along the axis of Vzz. These counts move charge from anions to cations, so they compare only between sites with like neighbours, and to about 0.03 electron. A positive imbalance makes Vzz more positive, but uneven p orbitals, which aren't counted, often outweigh it."]}, "run_times": {"this_property": ["r²SCAN single point with electric field gradients, 2 runs (9 atoms): 24 s (1,617 k-points) and 59 s (3,402 k-points) on 16 vCPUs (AMD EPYC).", "r²SCAN single point (9 atoms, 784 k-points): 21 s on 16 vCPUs (AMD EPYC).", "Together these used 28 vCPU-minutes."]}}